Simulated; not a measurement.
{"formula": "Hf2ZrNi4Bi2Sb2", "space_group": "I-42m", "property": "effective masses", "method": {"name": "r²SCAN without spin–orbit coupling or phonons, as the bare bands' conductivity masses, averaged over each edge's carriers at 300 K", "program": "The DFT code and BoltzTraP2 26.3.1", "known_error": "We have no test on the edges of a gap that may lie between d levels, whose masses depend strongly on the functional."}, "notes": ["A carrier's mass is the harmonic mean over directions.", "The distance to the next band is the least at one k-point, among the states within 0.1 eV of the edge.", "Spin–orbit coupling on its heavy atoms can change the masses markedly.", "Coordinates of k are in the reciprocal axes of the conventional cell."], "caution": "The crystal's structure or ground state is in some doubt; see the notes after the results.", "values": {"electron_mass_mₑ": 0.77, "electron_masses_by_direction_mₑ": {"in the ab plane": 1.3, "along c": 0.43}, "electron_density_of_states_mass_mₑ": 2.0, "effective_density_of_conduction_states_at_300_K_per_cm3": 7.2e+19, "conduction_bottom_at": "near k = (0.09, 0, 1)", "distance_to_the_next_conduction_band_eV": 0.0, "hole_mass_mₑ": 0.99, "hole_masses_by_direction_mₑ": {"in the ab plane": 1.0, "along c": 0.96}, "hole_density_of_states_mass_mₑ": 1.6, "effective_density_of_valence_states_at_300_K_per_cm3": 4.9e+19, "valence_top_at": "Γ", "distance_to_the_next_valence_band_eV": 0.03}, "structure": {"cell": {"a": 6.141, "c": 11.959}, "sites": [["Hf", "4d", 0, 0.5, 0.25], ["Zr", "2a", 0, 0, 0], ["Ni", "8i", 0.2365, 0.2365, 0.1266], ["Bi", "4e", 0, 0, 0.2692], ["Sb", "4c", 0, 0.5, 0]], "relaxed_in": "r²SCAN", "starting_structure": "a calculated one from the Open Quantum Materials Database"}, "ground_state": {"method": "r²SCAN", "program": "dft", "energy_above_hull_meV_per_atom": 17, "magnetic_order": "none"}, "notes_on_the_results": {"notes": ["The remaining notes are on the crystal's structure and ground state.", "Without spin–orbit coupling, a narrow gap in r²SCAN of a compound of Sb, Te, Hg or Tl can be too wide as well as too narrow."]}, "run_times": {"this_property": ["r²SCAN single point with band energies, 2 runs (11 atoms, 5×5×5 k-mesh): 16 s (bands at 1 k-point) and 29 s (bands at 30 k-points) on 4 vCPUs (AMD EPYC).", "r²SCAN single point with band energies, 5 runs (11 atoms, 5×5×5 k-mesh): from 29 s (bands at 188 k-points) to 50 s (bands at 320 k-points) on 16 vCPUs (AMD EPYC), summing to 3.1 min.", "BoltzTraP2, band interpolation and Boltzmann transport (11 atoms, 7 bands, 676 irreducible k-points): 17 s on 4 vCPUs (Intel Xeon).", "Together these used 54 vCPU-minutes."]}}